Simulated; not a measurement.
{"formula": "Ca2(CO3)F2", "space_group": "Pbcn", "property": "lattice thermal conductivity", "of": {"temperature_K": 600}, "method": {"name": "the phonons' Boltzmann equation with three-phonon, four-phonon and isotope scattering, and wave-like tunnelling between branches, on forces from r²SCAN", "program": "The DFT code, phono3py 4.13 and FourPhonon 1.3, with our own scripts for the force constants", "known_error": "In our tests near 300 K, some in PBEsol, crystals that were too anharmonic for this method or had imaginary modes came out at 0.3 to 4 times the measured value."}, "notes": ["An element's sites are numbered in the order in which the structure lists them.", "Wavevectors q are in the reciprocal axes of the conventional cell.", "The remaining notes are on the crystal's structure and ground state.", "The gap in r²SCAN is typically 20 to 30% too narrow, by our tests."], "caution": "Some of these results are doubtful; see the notes after them.", "values": {"conductivity_W_per_m_K": null}, "structure": {"cell": {"a": 7.618, "b": 7.537, "c": 6.494}, "sites": [["Ca", "8d", 0.1759, 0.1613, 0.0344], ["C", "4c", 0, 0.5281, 0.25], ["O", "4c", 0, 0.6998, 0.25], ["O", "8d", 0.1329, 0.4446, 0.1785], ["F", "8d", 0.1199, 0.1211, 0.3979]], "relaxed_in": "r²SCAN", "starting_structure": "a measured one from the Crystallography Open Database"}, "ground_state": {"method": "r²SCAN", "program": "dft", "energy_above_hull_meV_per_atom": 10, "magnetic_order": "none"}, "notes_on_the_results": {"notes": ["The conductivity isn't settled, since at 600 K the calculated widths of its phonons are on average 25.8% of their frequencies, counting none as over 100%, and we trust this perturbation theory only up to 8%. Without four-phonon scattering, whose calculated rates are unsure once they are so high, the mean width would be 11.6%. The fitted force constants give no imaginary phonon.", "The solution itself came to 1.13 W/(m K), as a mean over directions. That and the figures below may be far off, and count as no values. In our tests, crystals that were too anharmonic mostly came out at 0.4 to 0.9 times their measured conductivities, but CuI at 4 times. The force constants were fitted to the forces in 46 randomly displaced supercells, with Born charges found by perturbation theory with r²SCAN.", "By direction, the solution came to 1.22 W/(m K) along a, 1.31 along b and 0.86 along c.", "The heat capacity is 3.13 MJ/(m³ K). In displacements as large as classical thermal motion's, the cubic forces are 20% of the harmonic ones. The strongest bonds set that figure, which says little of a loosely held atom. Over all the modes, most of which carry little heat, the phonons' widths are on average 25.8% of their frequencies, and would be 11.6% without four-phonon scattering. Four-phonon collisions make 42% of the scattering of those that carry the heat.", "Half of the heat is carried by phonons below 100 cm⁻¹, and nine tenths below 383, in a spectrum that reaches 1563 and whose widest gap runs from 1100 to 1418. Half is carried by free paths of over 0.31 nm, in modes that hold 2.5% of the heat capacity. Half is carried by phonons that are faster than 2.3 km/s, and half by those that live longer than 0.17 ps. These medians follow whichever modes still carry the heat, so more scattering can raise them.", "By frequency, in steps of 100 cm⁻¹ from zero, the shares of the heat are 50, 19, 15, 9, 3, 0, 0 and 1%, with 4% above 800. By branch, counted from the lowest at each wavevector, the first 6 carry 14, 17, 6, 1, 10 and 1%, and the other 90 together 51%.", "These are the 8 modes with the largest shares of the heat on this mesh of 175 wavevectors, each with its number of equivalent wavevectors, its frequency, speed and lifetime, and their joint share: branch 2 at q = (1/5, 0, 0), ×2, 34 cm⁻¹, 3.8 km/s, 3.0 ps, 5.7%; branch 5 at q = (0, 1/5, 0), ×2, 63 cm⁻¹, 6.8 km/s, 0.72 ps, 4.6%; branch 1 at q = (0, 0, 1/7), ×2, 28 cm⁻¹, 3.7 km/s, 3.2 ps, 4.5%; branch 5 at q = (0, 1/5, 1/7), ×4, 78 cm⁻¹, 5.8 km/s, 0.53 ps, 3.8%; branch 2 at q = (1/5, 0, 1/7), ×4, 39 cm⁻¹, 3.2 km/s, 1.1 ps, 2.5%; branch 2 at q = (0, 0, 1/7), ×2, 29 cm⁻¹, 3.9 km/s, 1.5 ps, 2.4%; branch 1 at q = (0, 1/5, 1/7), ×4, 31 cm⁻¹, 3.1 km/s, 1.0 ps, 2.2%; branch 3 at q = (0, 0, 1/7), ×2, 36 cm⁻¹, 4.7 km/s, 0.84 ps, 1.9%. The modes nearest Γ also stand for the longer waves that the mesh misses, so their shares, and those of the lowest frequencies, depend on the mesh. The four-phonon rates are sampled at random, so the lifetime and share of a mode that is scattered mostly that way can be far off.", "It would be 19% higher without four-phonon scattering, the same with one isotope of each element, and the same by relaxation times, which treat every collision as resisting the flow. Tunnelling between modes gives 84% of it, or 0.95 W/(m K), which is left out of the shares of the heat above. Our own correction for the longest sound waves, which phono3py's mesh samples poorly, gives 2% of the conductivity. In grains of 100 nm, whose walls scatter every phonon, it is 1.13 W/(m K), or 100% as much. Of the heat in those grains, tunnelling aside, half is carried below 104 cm⁻¹ and nine tenths below 383, and the lowest three branches carry 36%. With the bulk crystal's tunnelling, the conductivity within such a grain is 1.22 W/(m K) along a, 1.31 along b and 0.85 along c. Tunnelling isn't calculated again for the mean values without four-phonon scattering, with one isotope of each element and in grains, but is held at 0.95 W/(m K).", "By the fitted force constants, the lowest optical mode at Γ is 48 cm⁻¹, with 63% of its kinetic energy on O (46% on O2 and 16% on O1) and 21% on F; and the lowest mode of the waves that double the cell, at q = (0, 1/2, 0), is 33 cm⁻¹, with 54% of its kinetic energy on O (27% on O2 and 27% on O1), 22% on F and 19% on Ca. Under 40 cm⁻¹ the fit can be off by tens of cm⁻¹, and can hide a weak instability.", "At 600 K its phonons are strongly damped. Heat then also shifts their frequencies, which is left out, and can change the value by a third or more. The widths and the four-phonon share may be too high, and the conductivity too low, since the crystal has stiff bonds, with phonons up to 1563 cm⁻¹, and where such bonds swing, as in a molecular ion, this method can overstate four-phonon scattering.", "In its harmonic spectrum, by frozen waves, a mode at Γ or on the zone's boundary is too soft, beside the calculation's noise, to be sure of its frequency or that it's real."]}, "run_times": {"this_property": ["Drawing of randomly displaced supercells: 4 s on 4 vCPUs (AMD EPYC).", "r²SCAN single point, 50 runs: from 11 s (96 atoms, 4 k-points) to 53 s (160 atoms, 2×2×2 k-mesh) on 16 vCPUs (AMD EPYC), summing to 17 min.", "r²SCAN DFPT permittivity and Born charges with their ground state (32 atoms, 36 k-points, further k-points of its own for the field's response): 16 s on 16 vCPUs (AMD EPYC).", "phono3py and FourPhonon, phonon Boltzmann transport with three-phonon scattering and randomly sampled four-phonon processes, after a fit of force constants to given forces (32 atoms, 175 three-phonon q-points): 7.2 min on 16 vCPUs (AMD EPYC).", "Together these used 6.7 vCPU-hours."]}}